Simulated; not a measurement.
{"material": "amorphous SiO₂/largely crystalline HfO₂ with an oxide layer of 75% Ti and 25% Y", "family": "dipole layers between amorphous silica and largely crystalline hafnia", "design": {"dopant": "Ti", "codopant": "Y", "share": 25}, "added_cations_1e14_per_cm2": {"Ti": 5.44, "Y": 1.81}, "method": "Learned potentials made this structure. NEP89 quenched the two films, and PET-MAD relaxed them, and then, with every mass set to 25 u, melted the middle of the stack at 5000 K, held it at 3200 K for 4.5 ps, cooled it to 1400 K in 9 ps and then to 100 K, and relaxed it. r²SCAN at 500 eV (PAW, Γ point, dipole correction) then relaxed it for up to 12 steps, towards 0.12 eV/Å. Atoms tagged 0 stayed where the potentials put them, and those tagged 2 moved as one body. The undoped stacks' and crystalline oxides' values were calculated beforehand in the DFT code, with the same PAW files. A threshold shift is the vacuum step of a blank, which is the same stack with a layer of HfO₂, less this stack's.", "check_against_measurements": "This method missed its check: for six elements, differences between mean shifts were 0.32 V off, where 0.25 was allowed and predicting no change gives 0.44. That supports a large change's direction, and not its size. The other quantities are unchecked. Measured with Ti alone, in other stacks: about +0.25 V for 1 nm of its oxide (Maeng et al., Applied Physics Letters 96, 082905, 2010). Measured with Y alone, in other stacks: −0.14 V for 0.1 nm of its oxide, and −0.22 V for 0.7 nm (Zheng et al., IEEE Transactions on Electron Devices, 2022).", "limits": "There is no silicon channel, gate metal or fixed charge, and the layer was put at the interface by hand. The potentials have no explicit long-range electrostatics. PET-MAD's energies favour large dipoles more than r²SCAN's do, so it probably exaggerates differences between layers. The slab's free faces can set its gap. The melt's height is fixed by an assumed volume for each oxide, which the added thickness mostly repeats.", "note": "This is one small glass. Its step scatters from glass to glass by 0.6 to 1.2 V, depending on the layer, so only the mean of many is a prediction. A state's shares are as the DFT code divides it among the atoms, and another division would give other shares.", "zero_of_the_shifts": "The blank only adds HfO₂ to HfO₂, which should shift nothing, yet its vacuum step lies 0.26 ± 0.05 V from that of the stack with no layer, for an unknown cause. So the zero of these shifts is unsure by about that much, and those from the blank were mostly more negative than the measured ones. This layer's mean shift is negative from the blank and positive from the stack with no layer, so the calculation doesn't show which way it moves a threshold.", "threshold_shift_of_all_cells_V": {"mean": -0.105, "standard_error": 0.063, "cells": 127, "mean_from_the_stack_with_no_layer": 0.158}, "r2SCAN": {"vacuum_step_hafnia_less_silica_eV": -0.974, "slab_gap_eV": 3.478, "highest_filled_state_shares": {"O": 0.93, "Si": 0.0, "Hf": 0.03, "Ti": 0.02, "Y": 0.02}, "lowest_empty_state_shares": {"O": 0.22, "Si": 0.01, "Hf": 0.03, "Ti": 0.73, "Y": 0.02}, "threshold_shift_V": -0.644, "largest_force_left_eV_per_angstrom": 0.064, "dopants": {"Ti": {"effective_coordination_number": 4.61, "oxygen_bond_angstrom": 1.883, "share_of_its_oxygens_on_Si": 0.38, "share_of_its_oxygens_on_Hf": 0.58}, "Y": {"effective_coordination_number": 5.84, "oxygen_bond_angstrom": 2.284, "share_of_its_oxygens_on_Si": 0.31, "share_of_its_oxygens_on_Hf": 0.54}}, "Si_O_Si_bridges": 42, "oxygens_on_one_Si": 12, "O_O_bonds": 0}, "structure_from_the_learned_potentials": {"cell_angstrom": [10.5, 10.5, 29.0], "elements": "O O O O O O Si Si O Si Si O Si Si O O O Si O O O O O Si O Si O O O O O O Si O O Si Si Si O Si O O O O Si O O O Si O O Si Si Si O Si O O O Si O Si O O O Si O O O Si O O O Hf O Hf O O Hf O O O O O Hf Hf O O O O O O Hf O Hf O O O O Hf O O O O O O Hf Hf Hf Hf O O Hf O O O Hf Hf O O O Hf O O O Hf Hf Hf O Hf O O O Hf Hf O O Hf O O O O O Hf Ti Ti O O O O O O O Y O Ti O Ti O O O O Ti Y O Ti O", "tags": "01001011010111000000111110000110010111011001010100001110001000111111111121122112221212221211211211112221111212112222212221212222212112111211211111111111111111111111111", "positions_angstrom": [[6.141, 8.973, 7.37], [8.112, 3.331, 10.862], [9.391, 1.949, 9.13], [10.166, 5.298, 6.324], [1.054, 7.674, 9.824], [6.963, 2.756, 8.482], [8.34, 3.199, 9.26], [0.863, 9.555, 12.782], [1.742, 6.793, 5.552], [4.556, 8.766, 10.531], [8.683, 5.002, 6.93], [8.966, 0.408, 11.241], [6.44, 4.889, 15.001], [3.3, 4.549, 14.552], [5.403, 3.307, 6.524], [3.148, 7.397, 7.728], [1.824, 9.548, 8.053], [3.17, 6.574, 6.324], [3.683, 3.306, 8.502], [4.172, 9.455, 9.119], [5.969, 9.142, 11.247], [7.258, 7.457, 12.609], [9.1, 6.971, 10.586], [3.448, 3.238, 10.122], [3.562, 9.54, 11.565], [0.199, 6.823, 6.074], [8.494, 9.266, 6.646], [4.538, 7.1, 5.595], [6.724, 8.22, 5.074], [3.557, 1.685, 10.686], [2.118, 8.35, 16.567], [7.877, 6.436, 6.708], [0.592, 8.653, 8.64], [2.569, 4.41, 13.102], [10.077, 9.801, 9.123], [9.04, 0.419, 9.618], [0.157, 7.129, 11.043], [6.508, 8.867, 12.768], [7.638, 0.006, 8.884], [7.893, 6.432, 11.54], [5.451, 8.892, 14.036], [3.407, 5.007, 6.575], [8.854, 4.558, 8.503], [0.884, 5.847, 11.653], [5.357, 8.448, 6.013], [8.635, 5.374, 12.49], [4.016, 9.436, 6.355], [3.342, 1.148, 13.253], [8.147, 7.855, 5.864], [7.968, 3.675, 6.244], [6.979, 1.038, 6.537], [7.304, 10.127, 7.357], [3.016, 0.58, 11.778], [5.232, 5.696, 10.015], [10.123, 10.236, 13.619], [4.506, 4.257, 7.491], [0.11, 7.644, 7.476], [5.345, 5.358, 8.404], [4.477, 7.126, 10.39], [3.329, 9.028, 7.803], [9.567, 7.525, 5.096], [6.842, 2.643, 6.872], [4.888, 4.999, 14.402], [7.556, 9.979, 13.221], [1.885, 8.965, 13.896], [8.822, 0.383, 12.859], [4.494, 4.393, 10.687], [1.448, 0.508, 15.546], [6.732, 5.837, 10.59], [1.375, 4.351, 11.991], [0.13, 8.321, 12.1], [1.413, 0.216, 11.777], [10.347, 3.594, 23.924], [7.927, 2.414, 15.619], [8.553, 0.108, 18.479], [10.345, 10.284, 22.398], [5.095, 9.166, 22.111], [8.171, 5.579, 18.064], [4.915, 6.542, 19.812], [5.095, 6.444, 21.912], [5.096, 3.914, 22.102], [6.843, 3.595, 23.921], [3.486, 10.492, 20.093], [8.595, 9.17, 22.106], [5.107, 1.397, 19.765], [6.845, 5.033, 22.392], [10.348, 6.4, 23.864], [10.343, 1.151, 23.875], [5.311, 0.033, 18.149], [1.594, 9.164, 22.107], [10.352, 5.199, 20.23], [3.289, 2.52, 20.105], [1.594, 7.692, 23.495], [3.254, 5.236, 20.271], [3.349, 3.875, 18.601], [8.596, 3.919, 22.109], [5.669, 8.238, 19.23], [3.116, 7.67, 19.342], [6.874, 2.68, 19.969], [3.522, 9.259, 18.2], [5.103, 1.193, 21.914], [8.595, 6.447, 21.909], [3.342, 8.84, 23.926], [8.335, 2.813, 17.826], [1.865, 2.516, 17.958], [1.586, 10.129, 18.436], [6.734, 4.095, 18.423], [1.595, 2.445, 23.5], [8.786, 6.429, 19.798], [5.094, 7.694, 23.498], [10.365, 2.46, 19.458], [8.557, 1.846, 13.478], [10.347, 5.031, 22.392], [3.346, 6.398, 23.867], [1.6, 6.442, 21.909], [10.343, 8.842, 23.922], [3.345, 10.279, 22.397], [1.424, 6.47, 19.712], [6.844, 6.401, 23.866], [6.846, 8.843, 23.924], [8.596, 1.199, 21.914], [1.637, 1.273, 19.709], [1.597, 3.912, 22.105], [6.8, 0.084, 20.278], [3.346, 3.592, 23.922], [3.346, 5.03, 22.392], [8.594, 7.697, 23.494], [5.097, 2.447, 23.496], [3.348, 1.15, 23.867], [10.167, 9.228, 18.789], [1.591, 1.192, 21.917], [0.043, 7.338, 15.343], [1.951, 5.299, 18.035], [6.845, 10.285, 22.399], [8.581, 1.561, 19.799], [8.307, 8.149, 18.864], [5.026, 2.773, 18.251], [8.596, 2.446, 23.501], [6.764, 0.879, 15.596], [10.354, 0.11, 20.317], [6.85, 1.152, 23.874], [6.54, 3.903, 16.32], [9.866, 2.186, 15.923], [10.444, 3.181, 17.463], [1.017, 6.26, 16.489], [8.748, 3.588, 12.546], [7.03, 6.326, 15.29], [2.624, 5.851, 15.298], [0.164, 7.092, 18.034], [4.597, 8.46, 16.62], [7.414, 3.862, 14.113], [10.388, 4.877, 16.392], [3.126, 3.202, 15.407], [8.534, 7.26, 16.523], [9.864, 9.316, 16.736], [0.779, 9.256, 15.671], [4.097, 0.32, 15.87], [5.763, 9.878, 15.817], [0.086, 3.5, 12.494], [4.975, 5.287, 18.281], [1.979, 3.709, 10.624], [7.084, 9.012, 16.764], [2.928, 1.35, 15.043], [3.563, 7.839, 14.888], [6.825, 5.496, 20.222], [6.903, 9.491, 18.628], [10.457, 7.843, 20.282]]}, "structure_after_r2SCAN": {"cell_angstrom": [10.5, 10.5, 29.0], "elements": "O O O O O O Si Si O Si Si O Si Si O O O Si O O O O O Si O Si O O O O O O Si O O Si Si Si O Si O O O O Si O O O Si O O Si Si Si O Si O O O Si O Si O O O Si O O O Si O O O Hf O Hf O O Hf O O O O O Hf Hf O O O O O O Hf O Hf O O O O Hf O O O O O O Hf Hf Hf Hf O O Hf O O O Hf Hf O O O Hf O O O Hf Hf Hf O Hf O O O Hf Hf O O Hf O O O O O Hf Ti Ti O O O O O O O Y O Ti O Ti O O O O Ti Y O Ti O", "tags": "01001011010111000000111110000110010111011001010100001110001000111111111121122112221212221211211211112221111212112222212221212222212112111211211111111111111111111111111", "positions_angstrom": [[6.141, 8.973, 7.37], [8.031, 3.365, 10.828], [9.391, 1.949, 9.13], [10.166, 5.298, 6.324], [1.074, 7.634, 9.783], [6.963, 2.756, 8.482], [8.336, 3.197, 9.25], [0.818, 9.651, 12.625], [1.742, 6.793, 5.552], [4.529, 8.81, 10.542], [8.683, 5.002, 6.93], [8.925, 0.436, 11.215], [6.284, 4.905, 14.812], [3.175, 4.578, 14.48], [5.403, 3.307, 6.524], [3.148, 7.397, 7.728], [1.824, 9.548, 8.053], [3.17, 6.574, 6.324], [3.683, 3.306, 8.502], [4.172, 9.455, 9.119], [5.945, 9.22, 11.21], [7.282, 7.573, 12.546], [9.098, 6.944, 10.538], [3.419, 3.301, 10.114], [3.527, 9.614, 11.544], [0.199, 6.823, 6.074], [8.494, 9.266, 6.646], [4.538, 7.1, 5.595], [6.724, 8.22, 5.074], [3.555, 1.776, 10.712], [1.958, 8.483, 16.275], [7.877, 6.436, 6.708], [0.592, 8.653, 8.64], [2.455, 4.283, 13.057], [10.077, 9.801, 9.123], [9.039, 0.423, 9.606], [0.145, 7.148, 11.005], [6.46, 8.942, 12.736], [7.638, 0.006, 8.884], [7.881, 6.484, 11.523], [5.346, 8.971, 13.935], [3.407, 5.007, 6.575], [8.854, 4.558, 8.503], [0.874, 5.913, 11.711], [5.357, 8.448, 6.013], [8.591, 5.428, 12.499], [4.016, 9.436, 6.355], [3.324, 1.208, 13.265], [8.147, 7.855, 5.864], [7.968, 3.675, 6.244], [6.979, 1.038, 6.537], [7.304, 10.127, 7.357], [3.003, 0.662, 11.78], [5.209, 5.74, 10.013], [10.072, 10.259, 13.515], [4.506, 4.257, 7.491], [0.11, 7.644, 7.476], [5.345, 5.358, 8.404], [4.452, 7.165, 10.412], [3.329, 9.028, 7.803], [9.567, 7.525, 5.096], [6.842, 2.643, 6.872], [4.739, 5.018, 14.232], [7.487, 10.066, 13.208], [1.841, 9.067, 13.71], [8.758, 0.439, 12.821], [4.452, 4.455, 10.686], [1.223, 0.69, 15.282], [6.702, 5.892, 10.593], [1.297, 4.366, 11.922], [0.067, 8.441, 11.928], [1.389, 0.354, 11.688], [10.073, 3.604, 23.637], [7.804, 2.492, 15.521], [8.329, 0.111, 18.229], [10.072, 10.294, 22.111], [4.822, 9.176, 21.824], [7.987, 5.555, 17.845], [4.64, 6.564, 19.519], [4.821, 6.454, 21.625], [4.822, 3.924, 21.815], [6.57, 3.605, 23.634], [3.233, 10.502, 19.764], [8.322, 9.18, 21.819], [4.875, 1.384, 19.49], [6.572, 5.043, 22.105], [10.074, 6.41, 23.577], [10.07, 1.161, 23.588], [5.163, -0.05, 17.89], [1.321, 9.174, 21.82], [10.07, 5.244, 19.902], [3.056, 2.536, 19.816], [1.321, 7.702, 23.208], [2.966, 5.25, 19.96], [3.106, 3.85, 18.29], [8.323, 3.929, 21.822], [5.738, 8.13, 19.204], [2.92, 7.68, 18.965], [6.598, 2.67, 19.751], [3.226, 9.349, 17.83], [4.83, 1.203, 21.627], [8.322, 6.457, 21.622], [3.069, 8.85, 23.639], [8.116, 2.854, 17.692], [1.587, 2.522, 17.712], [1.312, 10.211, 18.119], [6.484, 4.104, 18.239], [1.322, 2.455, 23.213], [8.489, 6.474, 19.553], [4.821, 7.704, 23.211], [10.138, 2.539, 19.282], [8.528, 1.893, 13.457], [10.074, 5.041, 22.105], [3.072, 6.408, 23.58], [1.326, 6.452, 21.622], [10.07, 8.852, 23.636], [3.072, 10.289, 22.11], [1.182, 6.498, 19.419], [6.571, 6.411, 23.58], [6.572, 8.853, 23.637], [8.323, 1.209, 21.628], [1.373, 1.318, 19.431], [1.324, 3.922, 21.818], [6.569, 0.096, 20.008], [3.073, 3.602, 23.636], [3.073, 5.04, 22.106], [8.321, 7.707, 23.207], [4.823, 2.457, 23.21], [3.074, 1.16, 23.58], [9.968, 9.27, 18.499], [1.318, 1.202, 21.63], [-0.082, 7.495, 15.014], [1.494, 5.124, 17.773], [6.572, 10.295, 22.112], [8.348, 1.594, 19.52], [8.198, 8.125, 18.458], [4.799, 2.739, 17.977], [8.322, 2.456, 23.214], [6.556, 0.981, 15.506], [10.11, 0.142, 20.037], [6.576, 1.162, 23.588], [6.374, 3.945, 16.139], [9.764, 2.538, 15.84], [10.274, 3.534, 17.407], [0.811, 6.381, 16.161], [8.666, 3.634, 12.498], [6.87, 6.345, 15.055], [2.477, 5.919, 15.113], [0.14, 7.257, 17.723], [4.446, 8.386, 16.491], [7.24, 3.856, 13.944], [9.995, 5.186, 16.101], [3.04, 3.313, 15.469], [8.403, 7.23, 16.249], [9.659, 9.398, 16.435], [0.585, 9.391, 15.409], [3.732, 0.235, 15.91], [5.59, 9.977, 15.794], [-0.006, 3.512, 12.346], [4.715, 5.286, 18.005], [1.929, 3.795, 10.536], [6.911, 9.014, 16.523], [2.769, 1.44, 15.018], [3.471, 7.904, 14.704], [6.556, 5.452, 19.955], [6.748, 9.439, 18.433], [10.208, 7.853, 19.993]]}, "run_times": ["melt and quench of 2 cells with the learned potential PET-MAD, 64 runs (167 atoms): 3,027 to 7,310 s each on 4 vCPUs (AMD EPYC, Intel Xeon).", "r²SCAN relaxation, 128 runs (167 atoms): 113 to 884 s each on 16 vCPUs (AMD EPYC, Intel Xeon).", "HSE06 single point, 4 runs (167 atoms): 478 to 940 s each on 16 vCPUs (AMD EPYC, Intel Xeon)."]}